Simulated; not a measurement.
{"formula": "Sc5In2", "space_group": "R-3m", "property": "optical response and colour of a metal", "method": {"name": "r²SCAN", "program": "dft", "known_error": "In our tests on 21 metals, its reflectance near 633 nm missed the measured one by 4 percentage points in the median, but by 19 to 28 in copper, TiN and AuAl₂, and in an earlier test by 38 in VN."}, "notes": ["The spectrum is that of independent particles, without local fields or spin–orbit coupling. The free electrons' damping isn't calculated, but taken as 0.1 eV. The transitions between bands are smeared by 0.1 eV, and their lifetimes, which would smooth peaks and dips, are left out.", "A reflectance is a flat surface's at normal incidence, and the colour is that of its mirror reflection in daylight. They and ε are means over polarisations. The film is free-standing and has that mean ε, and the sunlight is AM1.5G. The sphere is far smaller than the wavelength, and a value for a range is a mean over photon energy.", "These are the figures of the magnetic order that is given, and can change much with that order. The plasma energy and colour can be far off if the moments are false.", "The lowest plasmon is taken as the first energy at which ε₁ rises through zero with an ε₂ under 2, or under 5 if that zero is sharp. The strongest peak of energy loss can lie far higher. Over 8 eV ε₁ often grazes zero, so the plasmon can be many eV wide, and another zero could have counted. Its energy hasn't been tested against measurement."], "caution": "The crystal's structure or ground state is in some doubt; see the notes after the results.", "values": {"unscreened_plasma_energy_of_free_electrons_eV": 1.98, "least_unscreened_plasma_energy_over_polarisations_eV": 1.62, "polarisation_of_plasmon_and_onset": "across c", "lowest_plasmon_eV": 12.75, "interband_onset_eV": null, "reflectance_percent": {"450 nm": 47, "550 nm": 53, "633 nm": 54, "650 nm": 53}, "permittivity_at_633_nm": {"ε1": -0.11, "ε2": 20}, "interband_ε2": {"0.5 eV": 57, "0.75 eV": 39, "1 eV": 31, "1.25 eV": 25, "1.5 eV": 22, "2 eV": 20, "3 eV": 11, "5 eV": 7.5}, "plasmonic_quality_−ε1/ε2_at_633_nm": 0.01, "colour_CIELAB": {"L*": 77, "a*": 1, "b*": 5, "C*": 6}, "sunlight_absorbed_by_an_opaque_piece_percent": 46, "daylight_through_a_10_nm_film_percent": 28, "width_of_hyperbolic_range_eV": 0.0, "absorption_of_a_small_sphere_in_water_um2_per_um3": {"400 to 700 nm": 18, "700 to 1350 nm": 5.8}, "mean_interband_ε2_from_800_to_2500_nm": 33}, "structure": {"cell": {"a": 5.019, "c": 22.367}, "sites": [["Sc", "3a", 0, 0, 0], ["Sc", "6c", 0, 0, 0.1505], ["Sc", "6c", 0, 0, 0.4275], ["In", "6c", 0, 0, 0.2817]], "relaxed_in": "r²SCAN", "starting_structure": "a calculated one from the Alexandria database"}, "ground_state": {"method": "r²SCAN", "program": "dft", "energy_above_hull_meV_per_atom": 79, "magnetic_order": "ferromagnetic", "kind_of_order_is_decided_in_this_method": false}, "notes_on_the_results": {"notes": ["The free electrons' plasma energy is 1.98 eV (2.1 across c and 1.6 along c). The plasmon is given for light polarised across c, where the crystal conducts best. That polarisation's ε₁ first rises through zero at 0.16 eV, but with an ε₂ of 179 that is too damped to count as a plasmon. The lowest zero that is sharp, or has little loss, is the plasmon at 12.75 eV.", "For light polarised across c, the ε₂ of the transitions between bands is already over 1 at 0.3 eV, the lowest energy that is looked at, so no onset is given. A clear window, in which it stays under 1 just above the plasmon, is looked for only where the plasmon lies under 5 eV.", "At 633 nm, by axis, ε is 1.9 + 20i across c and −4.1 + 20i along c. Depending on the polarisation, it reflects 52% across c and 58% along c, a contrast of 6 points.", "The absorption of a small sphere of it in water has no strong, clear peak between 0.5 and 5 eV, but rises to 64 μm² per μm³ by 5 eV. The sphere's plasmon needs ε₁ near −3.5 and a small ε₂.", "From 0.36 eV to 1.37 eV, ε₁ is negative for one polarisation and positive for another, and that is the widest of several such stretches. But to count as hyperbolic it has to be larger in size than ε₂ in both, and no such range is 0.05 eV wide. Within that stretch it comes nearest at 1.00 eV, where ε is −7.9 + 30i across c and 15 + 32i along c.", "The remaining notes are on the crystal's structure and ground state.", "The magnetic order is undecided, since the lowest states are too close to rank with confidence. DFT often gives a metal weak moments that the real one lacks, so this one's may not be real."]}, "run_times": {"this_property": ["r²SCAN single point with independent-particle optics (7 atoms, 675 k-points, 112 bands, k·p interpolation between the k-points, spin-polarised): 39 s on 16 vCPUs (AMD EPYC)."]}}